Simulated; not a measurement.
{"formula": "Sr3Ga3SbSi2O14", "space_group": "P321", "property": "band gap", "method": {"name": "HSE06, without phonons or spin–orbit coupling, but for the values that name the coupling", "program": "dft"}, "notes": ["HSE06's band edges were sought on its k-mesh, at points where the ground state's bands lie at or near their edges, and where its own levels pointed to a narrower gap. So a place that symmetry doesn't fix is usually taken from those bands, and is only rough.", "The change that spin–orbit coupling makes to the gap is from HSE06 made self-consistent with it.", "Coordinates of k are in the reciprocal axes of the conventional cell."], "values": {"band_gap_eV": 5.51, "gap_type": "indirect", "valence_top_at": "near k = (0, 0, 0.33)", "conduction_bottom_at": "Γ", "least_direct_gap_eV": 5.63, "least_direct_gap_at": "Γ", "band_gap_with_spin_orbit_eV": 5.51, "least_direct_gap_with_spin_orbit_eV": 5.63}, "structure": {"cell": {"a": 8.285, "c": 5.09}, "sites": [["Sr", "3e", 0.4324, 0, 0], ["Ga", "3f", 0.7493, 0, 0.5], ["Sb", "1a", 0, 0, 0], ["Si", "2d", "1/3", "2/3", 0.4674], ["O", "2d", "1/3", "2/3", 0.7812], ["O", "6g", 0.0939, 0.2223, 0.771], ["O", "6g", 0.1681, 0.6953, 0.3347]], "relaxed_in": "r²SCAN", "starting_structure": "a calculated one from the Materials Cloud three-dimensional crystals database, as copied in the data set Massive Atomic Diversity"}, "ground_state": {"method": "r²SCAN", "program": "dft", "energy_above_hull_meV_per_atom": 0, "band_gap_eV": 4.39, "band_gap_with_spin_orbit_eV": 4.38, "magnetic_order": "none"}, "notes_on_the_results": {"on_the_method": {"known_error": "In our tests on crystals other than halides to which it gave 4 to 6 eV, HSE06 missed 14 measured band gaps by 0.4 eV on average, nearly always too narrow, and 28 edges of absorption by as much, either way."}}, "run_times": {"this_property": ["HSE06 single point with band energies, 2 runs (23 atoms): 43 s (16 k-points, bands at 1 k-point) and 2.1 min (36 k-points, bands at 2 k-points) on 16 vCPUs.", "HSE06+SOC single point with band energies (23 atoms, 16 k-points, bands at 1 k-point): 3.3 min on 32 vCPUs (Intel Xeon).", "Together these used 2.5 vCPU-hours."]}}